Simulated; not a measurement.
{"formula": "La12Co6Te", "space_group": "Im-3", "property": "magnetic ground state among collinear orders", "method": {"name": "r²SCAN", "program": "dft", "known_error": "On metals of V to Ni other than oxides and halides in our tests, it told rightly whether a magnet has a net moment or is an antiferromagnet in 82 of 96, made strong magnets' net moments 14% too large on average, and gave moments to 13 of 22 that have no magnetic order. Its competing phases and elements may have used any of our builds. Put on one zero, their energies agreed within 0.13 meV per atom in nine of ten, but about one magnetic run in fifty ended in another state."}, "notes": ["The moments are spins alone, and a site's is that within a sphere whose radius is about 0.4 of its atom's shortest bond.", "The values with spin–orbit coupling rest on a further run, with no atom moved and the spins started along c. All the others leave it out.", "Moments that are too large can reverse the polarisation's sign, as they do in iron.", "In our tests r²SCAN made most magnetic metals' net moments too large, a few by over half. A weak moment can be several times too large, and even a large one may not be real."], "caution": "Some of these results are doubtful; see the notes after them.", "values": {"magnetic_order": "ferrimagnetic", "kind_of_order_is_decided_in_this_method": true, "net_moment_μB_per_formula_unit": 0.61, "magnetisation_T": 0.013, "site_moments_μB": {"La": [0.02, -0.01, -0.08], "Co": [0.87, 0.81, -0.96]}, "spin_polarisation_at_fermi_level_percent": -3, "with_spin_orbit": {"sizes_of_spin_moments_μB": {"Co": {"from": 0.79, "to": 0.94}}, "net_spin_moment_μB_per_formula_unit": 0.73}, "without_it_on_the_same_k_points": {"sizes_of_spin_moments_μB": {"Co": {"from": 0.8, "to": 0.94}}, "net_spin_moment_μB_per_formula_unit": 0.74}, "list_of_orders": [{"order": "the ground state's order (spins opposed in 2/3 of the Co–Co pairs at 4.14 Å and 2/3 at 6.58 Å)", "energy_meV_per_magnetic_atom": -18.4}, {"order": "spins opposed in 1/3 of the Co–Co pairs at 4.14 Å and 2/3 at 6.58 Å", "energy_meV_per_magnetic_atom": -13.8}, {"order": "spins opposed in all of the Co–Co pairs at 4.14 Å and none at 6.58 Å", "energy_meV_per_magnetic_atom": -5.5}, {"order": "parallel spins (0.7 μB on Co)", "energy_meV_per_magnetic_atom": 0}]}, "structure": {"cell": {"a": 10.259}, "sites": [["La", "24g", 0, 0.1949, 0.3143], ["Co", "12e", 0.1103, 0, 0.5], ["Te", "2a", 0, 0, 0]], "relaxed_in": "r²SCAN", "starting_structure": "a calculated one from the Alexandria database"}, "ground_state": {"method": "r²SCAN", "program": "dft", "energy_above_hull_meV_per_atom": 82}, "notes_on_the_results": {"notes": ["By their coarse meshes of k-points, the list's energies can be several meV off.", "The polarisation is averaged over about 0.1 eV, and is negative since it favours the minority spin.", "Spins are parallel out to 2.26 Å, and opposed in 2/3 of the Co–Co pairs at 4.16 Å.", "This is the lowest state found from 11 collinear starts. The list's distances and energies, per Co, are from rougher runs with fewer k-points, on the structure relaxed from parallel spins. With the two compared states relaxed and with the full k-points, this state lies 19.3 meV per Co below parallel spins. The list leaves out further states, from +5.1 up.", "By our own fit to the orders' energies, the couplings compete. So a non-collinear order, which this search leaves out, is likely to be lower.", "In its magnetic order, a distortion strains the crystal by up to 0.3% and shifts atoms by up to 0.01 Å, which is averaged out in the structure that is given."]}}